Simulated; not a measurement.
{"formula": "CsMgSb", "space_group": "P4/nmm", "property": "spin–orbit splittings at the band edges", "method": {"name": "r²SCAN with spin–orbit coupling", "program": "dft", "known_error": "In our tests on 11 semiconductors with no atom heavier than tellurium, r²SCAN's split-off energies were typically 5% under the measured ones (in Carrier and Wei, arXiv:cond-mat/0403409), while its gaps are usually too narrow, and its spin splittings have had only one test against measurement (Sakano et al., arXiv:1205.3005)."}, "notes": ["The bands, and so the gap, were made self-consistent with spin–orbit coupling, with no atom moved.", "The crystal has an inversion, which with time reversal keeps every level twofold, so no band's spins are split.", "The remaining notes are on the crystal's structure and ground state.", "Without spin–orbit coupling, a narrow gap in r²SCAN+rVV10 of a compound of Sb, Te, Hg or Tl can be too wide as well as too narrow.", "With spin–orbit coupling a gap in r²SCAN+rVV10 is usually too narrow, so it needn't be nearer the real one than the gap without."], "values": {"r²SCAN_gap_without_the_coupling_eV": 1.16, "r²SCAN_gap_with_the_coupling_eV": 0.97, "valence_top_at": "Z", "conduction_bottom_at": "Γ", "valence_spin_splitting_meV": 0, "valence_spin_splitting_coefficient_α_eV_Å": 0, "conduction_spin_splitting_meV": 0, "conduction_spin_splitting_coefficient_α_eV_Å": 0}, "structure": {"origin_choice": 2, "cell": {"a": 4.909, "c": 8.886}, "sites": [["Cs", "2c", 0.25, 0.25, 0.3595], ["Mg", "2a", 0.75, 0.25, 0], ["Sb", "2c", 0.25, 0.25, 0.8207]], "relaxed_in": "r²SCAN+rVV10", "starting_structure": "a calculated one, made by putting other elements into a structure from the Materials Project or the Crystallography Open Database and relaxing it with the learned potential PET-OMat"}, "ground_state": {"method": "r²SCAN+rVV10", "program": "dft", "energy_above_hull_meV_per_atom": 0, "magnetic_order": "none"}, "notes_on_the_results": {"notes": ["Without the coupling, neither edge is a threefold level that lies clear of the other bands, so no split-off energy is given."]}, "run_times": {"this_property": ["r²SCAN single point, 2 runs (6 atoms): 5 s (75 k-points) and 13 s (192 k-points) on 4 vCPUs (Intel Xeon).", "r²SCAN single point with band energies, 2 runs (6 atoms, 75 k-points): 5 s (bands at 12 k-points) and 11 s (bands at 59 k-points) on 4 vCPUs (Intel Xeon).", "r²SCAN+SOC single point with band energies (6 atoms, 75 k-points, with a search for the band edges over many further k-points): 6 s on 16 vCPUs (AMD EPYC).", "Together these used 3.9 vCPU-minutes."]}}